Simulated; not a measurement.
{"formula": "ZnPt3O6", "space_group": "Cmmm", "property": "vacancy", "of": {"defect": "Pt vacancy", "site": ["Pt", "2b", 0.5, 0, 0], "charge": 0}, "method": {"name": "r²SCAN supercell, relaxed in a fixed cell", "program": "dft", "known_error": "In 25 pure metals the vacancy's energy was 0.3 eV from the measured one on average and up to 1.1 eV off, and five vacancies other than O's in compounds with a gap were 0.2 to 1.1 eV too low; no alloy or metallic compound was checked, and of magnetic compounds only two oxides, whose O vacancies were 0.3 and 0.9 eV too high."}, "notes": ["It is in a supercell of 120 atoms that repeats every 11.9 Å.", "In the compound the chemical potential of Pt is at most its element's, and wherever it is lower, the vacancy costs less by as much.", "Only the neutral defect was calculated, though in a crystal with a gap a charged one may cost less.", "An element's sites are numbered in the order in which the structure lists them.", "The values leave out spin–orbit coupling.", "The remaining notes are on the crystal's structure and ground state.", "The gap of an oxide of Zn, Cd, In or tetravalent Sn in r²SCAN is often half the real one."], "caution": "Some of these results are doubtful; see the notes after them.", "values": {"formation_energy_with_its_atom_put_in_its_element_eV": 1.04, "the_same_with_no_atom_moved_eV": 1.94, "element_as": "fcc Pt (space group Fm-3m)", "change_of_net_moment_muB": null}, "structure": {"cell": {"a": 7.112, "b": 9.937, "c": 3.173}, "sites": [["Zn", "2a", 0, 0, 0], ["Pt", "2b", 0.5, 0, 0], ["Pt", "4f", 0.25, 0.25, 0.5], ["O", "4j", 0, 0.1493, 0.5], ["O", "8p", 0.211, 0.3722, 0]], "relaxed_in": "r²SCAN", "starting_structure": "a calculated one from the Materials Project"}, "ground_state": {"method": "r²SCAN", "program": "dft", "energy_above_hull_meV_per_atom": 0, "magnetic_order": "none"}, "notes_on_the_results": {"notes": ["Of the sites that DFT relaxed, the cheapest is Pt1.", "Relaxing moves the nearest atoms: 4 O by 0.02 Å inwards.", "It has no moment. A state with 1.0 μB lies 0.13 eV lower in this cell. It was set aside, since it lies higher once each has its estimated correction for band filling. That estimate is rough for such a vacancy, so its moment is unsure. The crystal's gap in r²SCAN is 0.55 eV, and the vacancy leaves 2.0 holes in the valence band or near it. Electrons or holes crowd the band of so small a cell, and an estimate of that, 1.05 eV, has been taken off the energy. Even so, the vacancy's energy can lie 0.5 eV from a lone one's.", "Many real oxides, nitrides and halides trap a hole on one or two anions beside a cation's vacancy, and a functional without exact exchange tends to spread it. So such a vacancy's empty levels may lie much deeper in the gap, and nothing here shows that it is a shallow acceptor.", "A learned potential (PET-OMat) gave DFT its first guess, and found no other low minimum by pushing the atoms around this vacancy. From the undistorted crystal, DFT reached the same energy. Six further starting structures for DFT, on one of the sites, had a new bond or two between the vacancy's anions, or one anion moved into the empty site. Those gave no clearly lower form. Also relaxed: Pt1 from a starting structure with an anion in the empty site, 3.61 eV higher (its largest move is O's 1.43 Å and its shortest new contact is O–O at 1.35 Å). A further site was relaxed only with that potential, which puts Pt2 higher, though it can misrank them."]}, "run_times": {"this_property": ["The learned potential PET-OMat, relaxations of a supercell with a vacancy (119 atoms, 2 defect positions): 73 s on 16 vCPUs (AMD EPYC).", "r²SCAN relaxation in a fixed cell, 17 runs (2×2×2 k-mesh): from 31 s (119 atoms, 5 steps) to 2.4 min (119 atoms, 11 steps) on 16 vCPUs (AMD EPYC), summing to 20 min.", "r²SCAN single point, 18 runs (119 atoms): from 29 s (2×2×2 k-mesh) to 73 s (2×2×2 k-mesh, spin-polarised) on 16 vCPUs (AMD EPYC), summing to 16 min.", "r²SCAN single point (10 atoms, 96 k-points): 5 s on 4 vCPUs (AMD EPYC).", "Together these used 9.9 vCPU-hours.", "Its runs, timed or not, include those on the perfect crystal, but not any shared ones behind its element's energy."]}}